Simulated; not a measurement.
{"formula": "K2Sc2HfS6", "space_group": "C2/m", "property": "effective masses", "method": {"name": "r²SCAN without spin–orbit coupling or phonons, as the bare bands' conductivity masses, averaged over each edge's carriers at 300 K", "program": "The DFT code and BoltzTraP2 26.3.1", "known_error": "In our tests against HSE06 with spin–orbit coupling, r²SCAN's mean masses were 8% off for the electrons of 12 semiconductors and 13% off for the holes of nine, which were mostly too light."}, "notes": ["A carrier's mass is the harmonic mean over directions.", "The distance to the next band is the least at one k-point, among the states within 0.1 eV of the edge.", "Spin–orbit coupling splits a degenerate valence top, and can make the holes' density-of-states mass lighter.", "Coordinates of k are in the reciprocal axes of the conventional cell.", "The remaining notes are on the crystal's structure and ground state.", "The gap in r²SCAN is typically 20 to 30% too narrow, by our tests."], "values": {"electron_mass_mₑ": 0.81, "electron_masses_by_direction_mₑ": {"along b": 0.59, "at 2° from a": 0.66, "at 2° from the normal to the ab plane": 1.9}, "electron_density_of_states_mass_mₑ": 2.0, "effective_density_of_conduction_states_at_300_K_per_cm3": 6.9e+19, "conduction_bottom_at": "zone-boundary point k = (0, 1, 0)", "distance_to_the_next_conduction_band_eV": 0.25, "hole_mass_mₑ": 0.7, "hole_masses_by_direction_mₑ": {"along a": 0.47, "along b": 0.47, "normal to the ab plane": 21}, "hole_density_of_states_mass_mₑ": 2.0, "effective_density_of_valence_states_at_300_K_per_cm3": 7.2e+19, "valence_top_at": "Γ", "distance_to_the_next_valence_band_eV": 0.0}, "structure": {"cell": {"a": 6.489, "b": 11.217, "c": 7.778, "beta": 106.37}, "sites": [["K", "4g", 0, 0.1681, 0], ["Sc", "4h", 0, 0.3332, 0.5], ["Hf", "2c", 0, 0, 0.5], ["S", "4i", 0.2644, 0, 0.3107], ["S", "8j", 0.2284, 0.1641, 0.6898]], "relaxed_in": "r²SCAN", "starting_structure": "a calculated one from the Alexandria database"}, "ground_state": {"method": "r²SCAN", "program": "dft", "energy_above_hull_meV_per_atom": 0, "magnetic_order": "none"}, "notes_on_the_results": {"notes": ["Two bands meet at the valence top, to within 5 meV."]}, "run_times": {"this_property": ["r²SCAN single point with band energies (11 atoms, 36 k-points, bands at 63 k-points): 25 s on 4 vCPUs (Intel Xeon).", "r²SCAN single point with band energies, 5 runs (11 atoms, 36 k-points): from 10 s (bands at 210 k-points) to 28 s (bands at 320 k-points) on 16 vCPUs (Intel Xeon), summing to 93 s.", "BoltzTraP2, band interpolation and Boltzmann transport (11 atoms, 5 bands, 790 irreducible k-points): 31 s on 4 vCPUs (AMD EPYC).", "Together these used 29 vCPU-minutes."]}}